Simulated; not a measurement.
{"formula": "Ni3Si", "space_group": "I4/mmm", "property": "optical response and colour of a metal", "method": {"name": "r²SCAN", "program": "dft", "known_error": "In our tests on 21 metals, its reflectance near 633 nm missed the measured one by 4 percentage points in the median, but by 19 to 28 in copper, TiN and AuAl₂, and in an earlier test by 38 in VN."}, "notes": ["The spectrum is that of independent particles, without local fields or spin–orbit coupling. The free electrons' damping isn't calculated, but taken as 0.1 eV. The transitions between bands are smeared by 0.1 eV, and their lifetimes, which would smooth peaks and dips, are left out.", "A reflectance is a flat surface's at normal incidence, and the colour is that of its mirror reflection in daylight. They and ε are means over polarisations. The film is free-standing and has that mean ε, and the sunlight is AM1.5G. The sphere is far smaller than the wavelength, and a value for a range is a mean over photon energy.", "The lowest plasmon is taken as the first energy at which ε₁ rises through zero with an ε₂ under 2, or under 5 if that zero is sharp. The strongest peak of energy loss can lie far higher. Over 8 eV ε₁ often grazes zero, so the plasmon can be many eV wide, and another zero could have counted. Its energy hasn't been tested against measurement."], "structure": {"cell": {"a": 3.545, "c": 6.647}, "sites": [["Ni", "2a", 0, 0, 0], ["Ni", "4d", 0, 0.5, 0.25], ["Si", "2b", 0, 0, 0.5]], "relaxed_in": "r²SCAN", "starting_structure": "a calculated one from the Alexandria database"}, "values": {"unscreened_plasma_energy_of_free_electrons_eV": 5.33, "least_unscreened_plasma_energy_over_polarisations_eV": 4.39, "polarisation_of_plasmon_and_onset": "along c", "lowest_plasmon_eV": 19.64, "interband_onset_eV": null, "reflectance_percent": {"450 nm": 55, "550 nm": 61, "633 nm": 64, "650 nm": 64}, "permittivity_at_633_nm": {"ε1": -9.4, "ε2": 20}, "interband_ε2": {"0.5 eV": 53, "0.75 eV": 41, "1 eV": 38, "1.25 eV": 35, "1.5 eV": 29, "2 eV": 18, "3 eV": 7.8, "5 eV": 7.2}, "plasmonic_quality_−ε1/ε2_at_633_nm": 0.48, "colour_CIELAB": {"L*": 82, "a*": 1, "b*": 5, "C*": 5}, "sunlight_absorbed_by_an_opaque_piece_percent": 36, "daylight_through_a_10_nm_film_percent": 26, "width_of_hyperbolic_range_eV": 0.0, "absorption_of_a_small_sphere_in_water_um2_per_um3": {"400 to 700 nm": 21, "700 to 1350 nm": 4.3}, "mean_interband_ε2_from_800_to_2500_nm": 38}, "ground_state": {"method": "r²SCAN", "program": "dft", "energy_above_hull_meV_per_atom": 47, "magnetic_order": "none"}, "notes_on_the_results": {"notes": ["The free electrons' plasma energy is 5.33 eV (4.4 across c and 6.8 along c). The plasmon is given for light polarised along c, where the crystal conducts best. That polarisation's ε₁ first rises through zero at 3.57 eV, but with an ε₂ of 7.0 that is too damped to count as a plasmon. The lowest zero that is sharp, or has little loss, is the plasmon at 19.64 eV.", "Up to 8 eV, the mean ε₂ of the transitions between bands has local peaks of 54 at 0.6 eV and 9.5 at 6.0 eV. For light polarised along c, the ε₂ of the transitions between bands is already over 1 at 0.3 eV, the lowest energy that is looked at, so no onset is given. A clear window, in which it stays under 1 just above the plasmon, is looked for only where the plasmon lies under 5 eV.", "At 633 nm, depending on the polarisation, it reflects 66% across c and 60% along c, a contrast of 6 points.", "Between 0.5 and 5 eV, a small sphere of it in water absorbs with its most prominent peak at 3.68 eV, where its cross-section for each volume is 50 μm² per μm³ and ε is −0.37 + 5.6i for the polarisation that absorbs most. The sphere's plasmon needs ε₁ near −3.5 and a small ε₂.", "From 6.06 eV to 6.91 eV, ε₁ is negative for one polarisation and positive for another, and that is the widest of several such stretches. But to count as hyperbolic it has to be larger in size than ε₂ in both, and no such range is 0.05 eV wide. Within that stretch it comes nearest at 6.76 eV, where ε is 1.4 + 8.4i across c and −1.3 + 7.3i along c.", "The remaining notes are on the crystal's structure and ground state.", "The crystal lies 47 meV per atom above another structure of this formula, one from the Materials Project in space group Pm-3m."]}, "run_times": {"this_property": ["r²SCAN single point with independent-particle optics (4 atoms, 12×12×12 k-mesh, 61 bands, k·p interpolation between the k-points): 60 s on 4 vCPUs (AMD EPYC)."]}}